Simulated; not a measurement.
{"material": "amorphous Sc₀.₇Mg₀.₃O₁.₃₅ on monolayer WS₂", "family": "amorphous insulators on monolayer channels", "design": {"channel": "WS2", "host": "Sc", "guest": "Mg", "share": 0.3, "nitrogen": 0}, "what": "one periodic stack of amorphous Sc₀.₇Mg₀.₃O₁.₃₅ and monolayer WS₂, with two interfaces", "formula": "Mg16Sc38W12H8O77S24", "method": "A stack is periodic, with one perfect trigonal prismatic sheet of 12 formula units between the two faces of a film of the insulator. The film was melted and quenched alone by the learned potential PET-MAD, with every mass set to 25 u, and four hydrogens on each face, which extra anions balance (two H₂O in an oxide). Restraints kept it within 21 Å, the anions apart, and each hydrogen on an anion near its face. That potential, with D3's dispersion, laid the sheet on the film and set the stack's height. Then r²SCAN+rVV10 relaxed its atoms for up to about eight steps at Γ, and r²SCAN at one other k-point lined up the sheet and the film's middle by the potentials at their atoms. The insulator's edges are medians over 6 cells of the glass alone, which PET-MAD quenched and r²SCAN relaxed. They are from PBE0 with 1/ε∞ of exact exchange, in one snapshot of PET-MAD's zero-point and 300 K vibrations. The sheet is cut from the 2H crystal, as r²SCAN+rVV10 relaxes that. Its edges are the free sheet's in HSE06, each moved as spin–orbit coupling moves r²SCAN's. The code is our DFT code, but for the crystal, the spin–orbit shifts and the glass's ε∞, which are VASP's.", "check_against_measurements": {"summary": "This method failed its check, against 20 barriers for holes by photoemission on MoS₂ and WS₂ of one or more layers. A change of insulator was 1.31 eV off (root mean square), where 0.5 was allowed and predicting no change gives 1.28. The values were 1.0 eV off, and the worst, one each of TiO₂ and ZnO, 2.5 eV. Three changes of channel on silica were 0.95 eV off, against 0.57. Six conduction edges by internal photoemission were from 0.4 eV too low to 1.4 eV too high. These figures are from before hydrogen was tethered to the anions in the melt. The channel's gap, which the barrier for electrons subtracts, is unchecked, as are the density, the permittivity and the bonds.", "properties": {}}, "caveats": ["The barriers rest on the dipoles of the film's faces, which the potential and the assumed amount of hydrogen set, and the standard errors leave that out. The potential feels no long-range field, and nothing keeps a film unpolarised. So a stack's barriers are for the film's middle, between faces whose own can differ by 2 eV. An insulator that is grown on a sheet may meet it quite differently, and its screening of the sheet's gap isn't included.", "A stack has a gap if r²SCAN gives it over 0.3 eV at its one k-point. The others are averaged in, and the mean is unsound if they are the majority.", "By our own rule, a cell is partly crystallised if its cations' strongest Bragg peak is over half a perfect crystal's. Glassy ones have 0.15 to 0.4 of it, and some lie between.", "The hybrid's gaps of these glasses can miss those of real films by about 2 eV either way. Silica's is 9.9 eV against a measured 8.9 (Afanas'ev and Stesmans, 2000).", "The quick quench leaves defects in some films, such as molecules of water, or silicon with under four anions."], "this_stack": {"electron_barrier_ev": 2.713, "hole_barrier_ev": 1.041, "r2scan_gap_at_one_k_point_ev": 1.615}, "mean_of_all_stacks": {"electron_barrier_ev": 2.591, "hole_barrier_ev": 1.164, "percent_with_a_gap": 100.0}, "partly_crystallised": false, "strongest_bragg_peak_of_the_cations": 0.419, "closest_pair_across_without_hydrogen": {"atoms": "S–Mg", "angstrom": 2.83}, "hydrogens_on_no_anion": 0, "oxygens_with_two_or_more_hydrogens": 0, "quench_ps": 14.4, "structure_from_learned_potential": {"lattice_angstrom": [[10.97, 0.0, 0.0], [-5.485, 9.5, 0.0], [0.0, 0.0, 24.355]], "sites_fractional": [["W", 0.1946, 0.691, 0.0519], ["S", 0.8616, 0.3573, 0.9879], ["S", 0.8634, 0.3591, 0.1163], ["W", 0.3621, 0.0263, 0.0526], ["S", 0.029, 0.6913, 0.9875], ["S", 0.0285, 0.692, 0.1158], ["W", 0.1946, 0.1917, 0.0512], ["S", 0.862, 0.8583, 0.9868], ["S", 0.862, 0.8587, 0.1157], ["W", 0.3621, 0.5246, 0.0516], ["S", 0.0285, 0.1918, 0.987], ["S", 0.0281, 0.1908, 0.1152], ["W", 0.5292, 0.8585, 0.0523], ["S", 0.1952, 0.5248, 0.9875], ["S", 0.1952, 0.5243, 0.1156], ["W", 0.531, 0.3594, 0.0513], ["S", 0.1953, 0.0253, 0.988], ["S", 0.1936, 0.0257, 0.1154], ["W", 0.6964, 0.6918, 0.0514], ["S", 0.3629, 0.3584, 0.9871], ["S", 0.3641, 0.3575, 0.1144], ["W", 0.8615, 0.0243, 0.0512], ["S", 0.5289, 0.6916, 0.9884], ["S", 0.5286, 0.6909, 0.1158], ["W", 0.6962, 0.1914, 0.0528], ["S", 0.3615, 0.8598, 0.989], ["S", 0.3614, 0.8583, 0.1162], ["W", 0.862, 0.5249, 0.0516], ["S", 0.5312, 0.1925, 0.9891], ["S", 0.5287, 0.1928, 0.1165], ["W", 0.0275, 0.8577, 0.0515], ["S", 0.6964, 0.5255, 0.9867], ["S", 0.6957, 0.5255, 0.1157], ["W", 0.0285, 0.3574, 0.0517], ["S", 0.6939, 0.0248, 0.9878], ["S", 0.6959, 0.0242, 0.1163], ["Sc", 0.2377, 0.1063, 0.7324], ["O", 0.0826, 0.4753, 0.7715], ["O", 0.1729, 0.5862, 0.3892], ["Mg", 0.3227, 0.8869, 0.526], ["O", 0.0156, 0.6014, 0.5996], ["Sc", 0.1077, 0.2931, 0.7712], ["O", 0.0819, 0.0947, 0.776], ["O", 0.7811, 0.3246, 0.3098], ["Sc", 0.0455, 0.7563, 0.7869], ["O", 0.3951, 0.1132, 0.7708], ["Sc", 0.1665, 0.0479, 0.566], ["O", 0.5869, 0.8105, 0.4656], ["Sc", 0.1468, 0.7458, 0.6572], ["Sc", 0.8146, 0.705, 0.3574], ["Sc", 0.7192, 0.138, 0.7188], ["O", 0.5906, 0.6484, 0.8466], ["O", 0.0024, 0.278, 0.3505], ["O", 0.627, 0.0719, 0.3759], ["O", 0.8541, 0.3385, 0.6751], ["Sc", 0.564, 0.8063, 0.8147], ["O", 0.3004, 0.6609, 0.5218], ["Sc", 0.7878, 0.4112, 0.6039], ["O", 0.7552, 0.5122, 0.5393], ["Sc", 0.12, 0.7654, 0.4022], ["O", 0.6623, 0.1531, 0.487], ["Sc", 0.973, 0.2713, 0.6317], ["Sc", 0.831, 0.5314, 0.4548], ["Mg", 0.666, 0.4133, 0.3065], ["Sc", 0.4183, 0.462, 0.8208], ["O", 0.767, 0.0709, 0.643], ["Mg", 0.3062, 0.552, 0.7025], ["Mg", 0.42, 0.0672, 0.6297], ["O", 0.9013, 0.5672, 0.8168], ["O", 0.3963, 0.7288, 0.8814], ["Sc", 0.8136, 0.6804, 0.6903], ["O", 0.8765, 0.8834, 0.6968], ["Mg", 0.4164, 0.9604, 0.3716], ["Mg", 0.3058, 0.2257, 0.2382], ["O", 0.1419, 0.3522, 0.6898], ["O", 0.3051, 0.4668, 0.3303], ["O", 0.3379, 0.3372, 0.7535], ["O", 0.0932, 0.5028, 0.2779], ["O", 0.8948, 0.1713, 0.7572], ["Sc", 0.8737, 0.2122, 0.4749], ["O", 0.0904, 0.3715, 0.48], ["Sc", 0.87, 0.9774, 0.7651], ["O", 0.8065, 0.9797, 0.3274], ["O", 0.3272, 0.0694, 0.518], ["Sc", 0.2246, 0.584, 0.8276], ["Sc", 0.1818, 0.3863, 0.4027], ["Mg", 0.0061, 0.0695, 0.3647], ["O", 0.8978, 0.8092, 0.8144], ["Mg", 0.512, 0.7629, 0.5427], ["Mg", 0.3371, 0.2544, 0.3478], ["Mg", 0.1365, 0.3263, 0.2867], ["Mg", 0.3659, 0.8911, 0.8781], ["O", 0.1857, 0.8945, 0.7235], ["O", 0.8468, 0.3584, 0.4284], ["O", 0.2025, 0.2156, 0.4111], ["O", 0.9936, 0.9123, 0.5287], ["O", 0.0233, 0.884, 0.3666], ["O", 0.4482, 0.7935, 0.3631], ["O", 0.3051, 0.2785, 0.5544], ["O", 0.8053, 0.0206, 0.5404], ["O", 0.8709, 0.0442, 0.4321], ["Mg", 0.9444, 0.7107, 0.5498], ["O", 0.2351, 0.8285, 0.329], ["Sc", 0.5107, 0.3976, 0.7029], ["O", 0.5507, 0.3817, 0.842], ["O", 0.3656, 0.5125, 0.4418], ["Sc", 0.3751, 0.921, 0.7542], ["O", 0.3919, 0.0761, 0.8868], ["Sc", 0.569, 0.5458, 0.443], ["O", 0.4343, 0.671, 0.2554], ["O", 0.0548, 0.1214, 0.6184], ["Mg", 0.1662, 0.9608, 0.3044], ["Sc", 0.6176, 0.2387, 0.4172], ["Sc", 0.2947, 0.4426, 0.5204], ["O", 0.2222, 0.4026, 0.8439], ["O", 0.7232, 0.6101, 0.2882], ["O", 0.2217, 0.7793, 0.82], ["O", 0.613, 0.6768, 0.3707], ["O", 0.6409, 0.8979, 0.7375], ["O", 0.4103, 0.1364, 0.3815], ["Sc", 0.3691, 0.7058, 0.4382], ["O", 0.4689, 0.3586, 0.2867], ["O", 0.167, 0.4212, 0.5876], ["O", 0.4867, 0.9232, 0.579], ["O", 0.9341, 0.6099, 0.3761], ["O", 0.5934, 0.2247, 0.5938], ["Sc", 0.5398, 0.1962, 0.8259], ["Sc", 0.5192, 0.5676, 0.3005], ["O", 0.283, 0.0378, 0.2378], ["O", 0.7692, 0.9472, 0.8434], ["O", 0.6792, 0.4833, 0.6502], ["Sc", 0.8948, 0.4426, 0.7521], ["O", 0.9692, 0.6445, 0.7128], ["Sc", 0.7199, 0.5753, 0.8267], ["O", 0.4371, 0.4966, 0.6552], ["O", 0.8353, 0.7404, 0.6088], ["Mg", 0.3223, 0.1593, 0.4492], ["O", 0.5099, 0.3313, 0.4658], ["Sc", 0.0827, 0.5218, 0.5366], ["O", 0.8849, 0.3128, 0.5611], ["O", 0.3862, 0.6258, 0.7776], ["O", 0.322, 0.7376, 0.6822], ["O", 0.5111, 0.5694, 0.5298], ["Sc", 0.2848, 0.664, 0.3159], ["O", 0.2183, 0.9071, 0.6036], ["O", 0.7856, 0.6973, 0.4522], ["O", 0.6611, 0.5633, 0.7483], ["O", 0.3481, 0.1968, 0.6602], ["Sc", 0.6578, 0.8973, 0.3837], ["O", 0.0281, 0.6516, 0.4865], ["O", 0.1655, 0.1482, 0.3017], ["Sc", 0.6739, 0.1, 0.5638], ["O", 0.5112, 0.9725, 0.8192], ["Mg", 0.4868, 0.2658, 0.5389], ["O", 0.3117, 0.859, 0.4437], ["O", 0.6672, 0.4571, 0.3892], ["Sc", 0.8513, 0.9409, 0.6162], ["Sc", 0.254, 0.3127, 0.6314], ["O", 0.6203, 0.7762, 0.6112], ["Sc", 0.5391, 0.8648, 0.6609], ["Sc", 0.8229, 0.8942, 0.485], ["O", 0.5093, 0.025, 0.6905], ["O", 0.7051, 0.2751, 0.7727], ["O", 0.2102, 0.3278, 0.215], ["Sc", 0.9531, 0.4434, 0.3524], ["Mg", 0.7924, 0.1531, 0.3266], ["Sc", 0.6275, 0.5931, 0.5939], ["H", 0.494, 0.7504, 0.2327], ["H", 0.0522, 0.5128, 0.2446], ["H", 0.2531, 0.4169, 0.1967], ["H", 0.3262, 0.9959, 0.2169], ["H", 0.4343, 0.6976, 0.9104], ["H", 0.8929, 0.8587, 0.8466], ["H", 0.3395, 0.1073, 0.9082], ["H", 0.7796, 0.035, 0.8561]]}, "structure_after_r2scan": {"lattice_angstrom": [[10.97, 0.0, 0.0], [-5.485, 9.5, 0.0], [0.0, 0.0, 24.355]], "sites_fractional": [["W", 0.219, 0.7214, 0.0542], ["S", 0.886, 0.3883, 0.9891], ["S", 0.8869, 0.3892, 0.1183], ["W", 0.3867, 0.0573, 0.054], ["S", 0.0537, 0.7223, 0.9891], ["S", 0.0526, 0.7224, 0.1183], ["W", 0.2191, 0.2234, 0.0527], ["S", 0.8868, 0.8884, 0.9884], ["S", 0.8861, 0.8891, 0.1177], ["W", 0.3866, 0.5558, 0.0532], ["S", 0.0523, 0.2225, 0.9881], ["S", 0.0516, 0.2203, 0.1172], ["W", 0.5533, 0.8889, 0.0538], ["S", 0.2183, 0.5548, 0.9894], ["S", 0.2196, 0.5543, 0.1182], ["W", 0.5549, 0.39, 0.0527], ["S", 0.219, 0.0558, 0.9895], ["S", 0.2186, 0.0576, 0.1174], ["W", 0.7206, 0.7221, 0.0531], ["S", 0.3874, 0.39, 0.9881], ["S", 0.3886, 0.389, 0.1164], ["W", 0.8862, 0.0552, 0.0526], ["S", 0.5542, 0.7229, 0.9895], ["S", 0.5539, 0.722, 0.1178], ["W", 0.72, 0.2223, 0.054], ["S", 0.3853, 0.8893, 0.9905], ["S", 0.3865, 0.8895, 0.1184], ["W", 0.8869, 0.5557, 0.0535], ["S", 0.5548, 0.223, 0.9897], ["S", 0.5536, 0.2239, 0.1184], ["W", 0.0525, 0.8887, 0.0535], ["S", 0.7215, 0.5562, 0.9882], ["S", 0.7202, 0.5558, 0.1178], ["W", 0.0525, 0.3878, 0.0536], ["S", 0.7187, 0.0557, 0.9888], ["S", 0.7206, 0.0552, 0.118], ["Sc", 0.2278, 0.0963, 0.7325], ["O", 0.0768, 0.4703, 0.771], ["O", 0.1677, 0.5769, 0.388], ["Mg", 0.3122, 0.8747, 0.5256], ["O", 0.0074, 0.5931, 0.5989], ["Sc", 0.0996, 0.2862, 0.7708], ["O", 0.072, 0.0875, 0.7751], ["O", 0.7779, 0.3176, 0.3079], ["Sc", 0.0359, 0.7481, 0.7868], ["O", 0.3828, 0.1017, 0.7728], ["Sc", 0.1588, 0.0395, 0.5668], ["O", 0.5813, 0.8019, 0.4657], ["Sc", 0.1377, 0.7373, 0.6569], ["Sc", 0.8117, 0.6989, 0.3578], ["Sc", 0.7127, 0.1343, 0.716], ["O", 0.5817, 0.6408, 0.8484], ["O", 0.9969, 0.2687, 0.3496], ["O", 0.6209, 0.0641, 0.375], ["O", 0.8484, 0.33, 0.6737], ["Sc", 0.558, 0.7982, 0.8123], ["O", 0.2919, 0.6516, 0.5211], ["Sc", 0.7795, 0.4026, 0.603], ["O", 0.7457, 0.4986, 0.5371], ["Sc", 0.1142, 0.7551, 0.4018], ["O", 0.6514, 0.148, 0.4864], ["Sc", 0.9668, 0.2622, 0.6299], ["Sc", 0.8258, 0.5223, 0.4543], ["Mg", 0.6643, 0.4076, 0.3063], ["Sc", 0.4102, 0.4544, 0.8204], ["O", 0.7574, 0.0599, 0.6418], ["Mg", 0.3, 0.5455, 0.7022], ["Mg", 0.4132, 0.0602, 0.6299], ["O", 0.8919, 0.5586, 0.8163], ["O", 0.3896, 0.7247, 0.8819], ["Sc", 0.8021, 0.671, 0.6904], ["O", 0.8725, 0.8767, 0.6946], ["Mg", 0.411, 0.9504, 0.3709], ["Mg", 0.3071, 0.2201, 0.2401], ["O", 0.1337, 0.3455, 0.6893], ["O", 0.3023, 0.4525, 0.3312], ["O", 0.3279, 0.3283, 0.7534], ["O", 0.0901, 0.4922, 0.2773], ["O", 0.8847, 0.1653, 0.7574], ["Sc", 0.8653, 0.2027, 0.475], ["O", 0.082, 0.3619, 0.4795], ["Sc", 0.862, 0.9703, 0.7624], ["O", 0.8004, 0.9714, 0.3261], ["O", 0.3138, 0.0559, 0.5167], ["Sc", 0.2175, 0.5782, 0.8271], ["Sc", 0.174, 0.3769, 0.4026], ["Mg", 0.0002, 0.0623, 0.3642], ["O", 0.8848, 0.7987, 0.8118], ["Mg", 0.5011, 0.7517, 0.5424], ["Mg", 0.3325, 0.2553, 0.3485], ["Mg", 0.1341, 0.3188, 0.2858], ["Mg", 0.3638, 0.888, 0.8748], ["O", 0.176, 0.8848, 0.7234], ["O", 0.8394, 0.3482, 0.427], ["O", 0.1918, 0.2045, 0.411], ["O", 0.9752, 0.9031, 0.5346], ["O", 0.0217, 0.8777, 0.3672], ["O", 0.443, 0.7828, 0.3625], ["O", 0.2995, 0.2688, 0.5557], ["O", 0.7999, 0.0194, 0.5384], ["O", 0.861, 0.0334, 0.4309], ["Mg", 0.9314, 0.6992, 0.5494], ["O", 0.2307, 0.818, 0.3276], ["Sc", 0.5032, 0.3855, 0.7035], ["O", 0.5429, 0.3736, 0.8418], ["O", 0.3588, 0.5034, 0.4414], ["Sc", 0.3654, 0.9116, 0.7528], ["O", 0.4054, 0.0759, 0.8906], ["Sc", 0.5625, 0.5362, 0.4435], ["O", 0.4279, 0.6606, 0.2541], ["O", 0.0485, 0.1149, 0.6186], ["Mg", 0.1715, 0.9602, 0.3071], ["Sc", 0.609, 0.2301, 0.4161], ["Sc", 0.2859, 0.429, 0.5198], ["O", 0.2153, 0.3976, 0.8445], ["O", 0.7199, 0.6044, 0.2881], ["O", 0.2135, 0.7727, 0.8203], ["O", 0.6093, 0.6686, 0.3712], ["O", 0.6352, 0.8855, 0.7359], ["O", 0.398, 0.1233, 0.3787], ["Sc", 0.3634, 0.6962, 0.4378], ["O", 0.4681, 0.3523, 0.2869], ["O", 0.1605, 0.4117, 0.5866], ["O", 0.4778, 0.9138, 0.5785], ["O", 0.9286, 0.6011, 0.3751], ["O", 0.5848, 0.2154, 0.5933], ["Sc", 0.5368, 0.1912, 0.8239], ["Sc", 0.5161, 0.5608, 0.301], ["O", 0.2844, 0.0327, 0.2379], ["O", 0.7629, 0.9394, 0.8423], ["O", 0.67, 0.4712, 0.6508], ["Sc", 0.8884, 0.4363, 0.7502], ["O", 0.9594, 0.6362, 0.7125], ["Sc", 0.7111, 0.5679, 0.8261], ["O", 0.4314, 0.4882, 0.6558], ["O", 0.8207, 0.724, 0.6091], ["Mg", 0.3091, 0.1419, 0.4469], ["O", 0.4936, 0.3174, 0.4632], ["Sc", 0.0763, 0.5133, 0.536], ["O", 0.8778, 0.3051, 0.5601], ["O", 0.3795, 0.6184, 0.7775], ["O", 0.3153, 0.7317, 0.6825], ["O", 0.5025, 0.5596, 0.5296], ["Sc", 0.2788, 0.6569, 0.3153], ["O", 0.2112, 0.9008, 0.6048], ["O", 0.7812, 0.6898, 0.4522], ["O", 0.6488, 0.5552, 0.7486], ["O", 0.3413, 0.1881, 0.6617], ["Sc", 0.6529, 0.8895, 0.3829], ["O", 0.0224, 0.6443, 0.4858], ["O", 0.1616, 0.1428, 0.3007], ["Sc", 0.6645, 0.0909, 0.5629], ["O", 0.5067, 0.9641, 0.8163], ["Mg", 0.4793, 0.2526, 0.5362], ["O", 0.3054, 0.8492, 0.4427], ["O", 0.662, 0.4485, 0.3893], ["Sc", 0.8469, 0.9299, 0.6136], ["Sc", 0.2472, 0.3049, 0.6321], ["O", 0.6132, 0.7684, 0.6096], ["Sc", 0.5347, 0.8583, 0.66], ["Sc", 0.8107, 0.8848, 0.4848], ["O", 0.5023, 0.0176, 0.6905], ["O", 0.6927, 0.2716, 0.7679], ["O", 0.2252, 0.335, 0.2146], ["Sc", 0.948, 0.4346, 0.3518], ["Mg", 0.7871, 0.1455, 0.3261], ["Sc", 0.6113, 0.5805, 0.5957], ["H", 0.492, 0.7463, 0.2353], ["H", 0.046, 0.4997, 0.2444], ["H", 0.2837, 0.4341, 0.2071], ["H", 0.3413, 0.9969, 0.2233], ["H", 0.435, 0.6902, 0.9061], ["H", 0.8729, 0.848, 0.8427], ["H", 0.3472, 0.1107, 0.9048], ["H", 0.7742, 0.0301, 0.8512]]}, "definitions": "The barrier for holes is the channel's valence edge less the insulator's, and that for electrons is the insulator's conduction edge less the channel's. By our own rule, the glass's valence edge passes over one filled level for every 20 anions, which in oxides usually puts it 0.2 to 0.7 eV under the highest, and with nitrogen can put it further. Its conduction edge passes over up to as many empty levels that are spread over fewer than ten atoms.", "run_times": ["r²SCAN and HSE06 on the channel in our DFT code, 2 runs (3 to 12 atoms): 22 to 28 s each on 16 vCPUs (AMD EPYC, Intel Xeon).", "melt, quench and vibrations of the glass with PET-MAD, 6 runs (113 atoms): 2,331 to 2,720 s each on 4 vCPUs (AMD EPYC).", "r²SCAN relaxation of the glass in our DFT code, 6 runs (113 atoms): 90 to 636 s each on 16 vCPUs (AMD EPYC).", "levels of the glass in our DFT code, once with HSE06 and twice with dielectric-dependent PBE0, 6 runs (113 atoms): 336 to 521 s each on 16 vCPUs (AMD EPYC).", "melt and quench of the film with PET-MAD, 16 runs (139 atoms): 885 to 2,662 s each on 4 vCPUs (AMD EPYC, Intel Xeon).", "relaxation of the sheet on the film with PET-MAD and D3, 16 runs (175 atoms): 467 to 805 s each on 4 vCPUs (AMD EPYC).", "r²SCAN+rVV10 relaxation of the stack in our DFT code, 16 runs (175 atoms): 71 to 154 s each on 16 vCPUs (AMD EPYC, Intel Xeon)."]}